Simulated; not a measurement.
{"formula": "Hf2FeCu3Al2", "space_group": "P3m1", "property": "electric field gradients and quadrupole couplings", "method": {"name": "r²SCAN", "program": "dft", "known_error": "In our tests on 74 crystals, none a known magnet or with a U, 83 quadrupole couplings lay typically 10% from the measured ones, but small ones can be far off, and in four salts with nearly degenerate d orbitals Fe's Mössbauer splittings were mostly 1.6 to 3 times too large."}, "notes": ["The gradients are for atoms at rest. Vzz is the tensor's principal value of largest size. A coupling is the size of eQVzz/h, for the isotope's tabulated quadrupole moment Q (Stone, IAEA, INDC(NDS)-0833, 2021). A site's number counts its element's sites in the structure's order.", "Spin–orbit coupling is left out, which can move the gradients at and beside Hf. In our tests it moved some heavy elements' by next to nothing, and Bi's in Bi₂Se₃ by over half.", "The gradients are those of the magnetic state, whose order, uneven filling of the orbitals or slight distortion can give a site a gradient or an asymmetry that the structure's symmetry forbids. Where it makes a site's atoms differ, the largest is given. An NQR line leaves out the hyperfine field of that order, which would split it.", "The remaining notes are on the crystal's structure and ground state.", "r²SCAN puts the magnetic metals Cr, Fe and Co too low in energy beside many of their compounds, so one that has been made can seem unstable, most of all where that element is among its competing phases.", "r²SCAN can give a metal moments that are too large, or that the real one lacks, and can choose the wrong order."], "caution": "Some of these results are doubtful; see the notes after them.", "structure": {"cell": {"a": 4.158, "c": 8.013}, "sites": [["Hf", "1a", 0, 0, 0], ["Hf", "1b", "1/3", "2/3", 0.4917], ["Fe", "1a", 0, 0, 0.3354], ["Cu", "1a", 0, 0, 0.6605], ["Cu", "1b", "1/3", "2/3", 0.1577], ["Cu", "1b", "1/3", "2/3", 0.8342], ["Al", "1c", "2/3", "1/3", 0.2481], ["Al", "1c", "2/3", "1/3", 0.7518]], "relaxed_in": "r²SCAN", "starting_structure": "a calculated one from the Open Quantum Materials Database"}, "values": {"sites": {"Hf1": {"Vzz_1e21_V_per_m2": -20.1, "asymmetry": 0.0, "isotope": "177Hf", "quadrupole_coupling_size_MHz": 1640, "highest_NQR_line_MHz": 352}, "Hf2": {"Vzz_1e21_V_per_m2": -7.76, "asymmetry": 0.0, "isotope": "177Hf", "quadrupole_coupling_size_MHz": 633, "highest_NQR_line_MHz": 136}, "Fe": {"Vzz_1e21_V_per_m2": -3.22, "asymmetry": 0.0}, "Cu1": {"Vzz_1e21_V_per_m2": -2.38, "asymmetry": 0.0, "Vzz_axis": "along c (along its bonds to Fe and Hf)", "isotope": "63Cu", "quadrupole_coupling_size_MHz": 12.7, "highest_NQR_line_MHz": 6.33}, "Cu2": {"Vzz_1e21_V_per_m2": -0.91, "asymmetry": 0.0, "Vzz_axis": "along c (along its bonds to Cu and Hf)", "isotope": "63Cu", "quadrupole_coupling_size_MHz": 4.84, "highest_NQR_line_MHz": 2.42}, "Cu3": {"Vzz_1e21_V_per_m2": -0.47, "asymmetry": 0.0, "Vzz_axis": "along c (along its bonds to Cu and Hf)", "isotope": "63Cu", "quadrupole_coupling_size_MHz": 2.51, "highest_NQR_line_MHz": 1.26}, "Al1": {"Vzz_1e21_V_per_m2": 3.3, "asymmetry": 0.0, "isotope": "27Al", "quadrupole_coupling_size_MHz": 11.7, "highest_NQR_line_MHz": 3.51}, "Al2": {"Vzz_1e21_V_per_m2": 3.14, "asymmetry": 0.0, "isotope": "27Al", "quadrupole_coupling_size_MHz": 11.1, "highest_NQR_line_MHz": 3.34}}}, "ground_state": {"method": "r²SCAN", "program": "dft", "energy_above_hull_meV_per_atom": 90, "magnetic_order": "antiferromagnetic", "kind_of_order_is_decided_in_this_method": false}, "notes_on_the_results": {"notes": ["At Cu3, a coarser mesh of k-points changes the gradient by 10%.", "By Löwdin's projections, Cu1's d orbitals hold 9.66 electrons, and dxy + dx²−y² − (dxz + dyz)/2 − dz² is +0.01, with z along the axis of Vzz; Cu2's d orbitals hold 9.63 electrons, and dxy + dx²−y² − (dxz + dyz)/2 − dz² is −0.01, with z along the axis of Vzz; Cu3's d orbitals hold 9.66 electrons, and dxy + dx²−y² − (dxz + dyz)/2 − dz² is +0.01, with z along the axis of Vzz. These counts move charge from anions to cations, so they compare only between sites with like neighbours, and to about 0.03 electron. A positive imbalance makes Vzz more positive, but uneven p orbitals, which aren't counted, often outweigh it.", "At Hf1, Hf2, Fe, Al1 and Al2, a coarser mesh of k-points may change the gradient by up to a quarter, or by 0.04 × 10²¹ V/m² where it is small.", "The remaining notes are on the crystal's structure and ground state.", "The magnetic order is undecided, since the lowest states are too close to rank with confidence."]}, "run_times": {"this_property": ["r²SCAN single point with electric field gradients, 2 runs (16 atoms, spin-polarised): 53 s (441 k-points) and 66 s (900 k-points) on 16 vCPUs (AMD EPYC).", "r²SCAN single point (16 atoms, 441 k-points, spin-polarised): 56 s on 16 vCPUs (AMD EPYC).", "Together these used 47 vCPU-minutes."]}}